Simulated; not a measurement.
{"formula": "Sr2ScGaS5", "space_group": "Cmc2_1", "property": "point defect", "of": {"defect": "Ga vacancy"}, "method": {"name": "HSE06 supercell at one k-point, with the atoms held where r²SCAN left them after a search in PBEsol, and corrected for its size", "program": "VASP 6.6.1, with our DFT code for the band gap and the permittivities, and pydefect 0.10.1 for the correction", "known_error": "This sort of defect wasn't checked systematically, but donors' levels deeper than 0.1 eV were 0.3 eV from measured ones on average, and anion vacancies' 0.5 eV; it binds localised holes less deeply than our study in r²SCAN, by up to 2 eV in the widest gaps."}, "notes": ["Charges from +3 to −3 were calculated, in a supercell of 54 atoms whose images lie 10.5 Å apart. There, at one mean-value k-point, away from Γ, VASP relaxed 45 defect structures with PBEsol, and then, with r²SCAN, the best at each charge that the defect held. A relaxation stops, often at its first step in the second functional, once it is predicted to gain under 4 meV more in the first or 8 meV in the second, and that gain is counted. One that runs out of steps may have up to 50 meV left. The size correction (after Kumagai and Oba) uses a static permittivity of 12.9 to 14.4 by axis.", "At a charge of −1 or above, the vacancy's holes can bond the anions around it in many ways. So further starting structures brought those anions together, or moved one towards the empty site. The most promising new structures, if any, were also relaxed in r²SCAN, and count where it finds them clearly lower. A still lower one isn't ruled out.", "Only the nearest neighbours are listed, so longer bonds may be left out.", "The remaining notes are on the crystal's structure and ground state.", "The gap in r²SCAN is typically 20 to 30% too narrow, by our tests."], "caution": "Some of these results are doubtful; see the notes after them.", "structure": {"cell": {"a": 3.861, "b": 17.436, "c": 12.265}, "sites": [["Sr", "4a", 0, 0.1177, 0], ["Sr", "4a", 0, 0.1299, 0.3634], ["Sc", "4a", 0, 0.2101, 0.6566], ["Ga", "4a", 0, 0.4404, 0.2476], ["S", "4a", 0, 0.0502, 0.6421], ["S", "4a", 0, 0.2919, 0.0191], ["S", "4a", 0, 0.3131, 0.3046], ["S", "4a", 0, 0.3509, 0.678], ["S", "4a", 0, 0.4989, 0.9062]], "relaxed_in": "r²SCAN", "starting_structure": "a calculated one from the Alexandria database"}, "values": {"host_band_gap_eV": 2.93, "stable_charges": [3, 1, -1, -3], "further_charges_may_be_stable": true, "transition_levels": [{"charges": "+3/+1", "above_valence_band_eV": 0.34, "below_conduction_band_eV": 2.59}, {"charges": "+1/-1", "above_valence_band_eV": 1.32, "below_conduction_band_eV": 1.61}, {"charges": "-1/-3", "above_valence_band_eV": 1.93, "below_conduction_band_eV": 1.01}]}, "ground_state": {"method": "r²SCAN", "program": "our DFT code", "energy_above_hull_meV_per_atom": 13, "magnetic_order": "none"}, "notes_on_the_results": {"notes": ["VASP then ran HSE06 on eight of the defect's structures and on the perfect cell, with the atoms held. Those are the states that were stable in r²SCAN or might become so, and the hybrid hasn't tested any other charge. The valence-band top is the perfect cell's highest level, moved by r²SCAN's step from its k-point to the true top, and the gap of 2.9 eV is HSE06's by our DFT code.", "A hybrid can put a charge's structures and spins in another order than r²SCAN does, and tends to favour bonds between anions. So any other one that r²SCAN had relaxed was to be repeated too, if by r²SCAN's differences of energy it would come within 0.2 eV of being stable in HSE06, or within 0.8 eV where it has more such bonds than r²SCAN's choice. That added four runs, at a charge of +3, +1, 0 and −1. For the charge of −1, another structure lies 0.03 eV below the first one that HSE06 ran, and takes its place. r²SCAN had put it about as low as its own choice.", "As the Fermi level rises through the gap, the defect's charge goes from +3 to +1, then −1, then −3. (+3/+1) lies 0.34 eV above the valence-band top and 2.59 eV below the conduction-band bottom. It takes more than one electron at once, but there the charge +2 lies 0.09 eV higher, so near that a negative U isn't shown. (+1/−1) lies 1.32 eV above the valence-band top and 1.61 eV below the conduction-band bottom. It takes more than one electron at once (negative U), and there the charge 0 lies 0.43 eV higher. (−1/−3) lies 1.93 eV above the valence-band top and 1.01 eV below the conduction-band bottom. It takes more than one electron at once (negative U), and there the charge −2 lies 0.16 eV higher.", "Counting from the valence-band top, the study from r²SCAN's energies, in the same gap, has (+3/+2) at 0.23 eV; (+2/+1) at 0.36 eV; (+1/−1) at 1.26 eV; (−1/−2) unsettled at 1.68 eV; (−2/−3) at 1.94 eV. That study's energy at a charge of −2 isn't plain r²SCAN's, whose self-interaction tends to spread a carrier. The trapped hole's energy is taken from its orbital, as calculated in the same structure without that carrier.", "At a charge of −3, its 4 nearest S (at first 2.22 to 2.33 Å away) move about 0.15 Å outwards. At a charge of −1, one S atom nearby moves 1.0 Å towards the site, and then has 1 S at 2.08 Å, while one other S atom moves 0.8 Å towards the site. At a charge of +1, one S atom nearby moves 1.9 Å, into the empty site, and then has 2 S at 2.05 to 2.09 Å. At a charge of +3, one S atom nearby moves 1.9 Å towards the site, and then has 2 S at 2.05 to 2.07 Å, while one other S atom moves 1.8 Å towards the site, and 4 atoms have between them formed 3 S–S bonds of 2.05 to 2.07 Å.", "With self-interaction taken out, the study in r²SCAN traps a hole 1.94 eV from the valence-band top, at a charge of −2. Methods can differ by half an eV or more on such a carrier, even on one structure.", "In the study in r²SCAN, the last hole at a charge of +3 is bound hardly more deeply, if at all, than one that traps itself in the perfect crystal, which gains 0.15 eV with its self-interaction avoided. So it may belong or pass to the host, and that charge may not be stable. HSE06 often makes so wide a gap too narrow, by a few tenths of an eV or, in the widest, by over 2 eV, so levels may lie further from one edge or both than is given, and one just inside the true gap may be missed."]}, "run_times": {"this_property": ["Our DFT code, r²SCAN single point (18 atoms, 24 k-points): 8 s on 4 vCPUs (AMD EPYC).", "Our DFT code, HSE06 single point (18 atoms, 24 k-points): 2.7 min on 16 vCPUs (Intel Xeon).", "Our DFT code, r²SCAN single point with band energies (18 atoms, 81 k-points, bands at 4 k-points): 87 s on 4 vCPUs (Intel Xeon).", "Our DFT code, r²SCAN DFPT Γ-point phonons, permittivity and Born charges with their ground state (18 atoms, 40 k-points, further k-points of its own for the field's response): 88 s on 16 vCPUs (AMD EPYC).", "pydefect, finite-size charge corrections, 64 runs: 1 to 5 s each on 4 vCPUs, summing to 2.5 min.", "Its runs, timed or not, include those on the perfect crystal, and the semilocal search for the defect's structures."]}}